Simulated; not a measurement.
{"material": "amorphous Hf₀.₉Al₀.₁O₁.₉₅ on monolayer WSe₂", "family": "amorphous insulators on monolayer channels", "design": {"channel": "WSe2", "host": "Hf", "guest": "Al", "share": 0.1, "nitrogen": 0}, "what": "one periodic stack of amorphous Hf₀.₉Al₀.₁O₁.₉₅ and monolayer WSe₂, with two interfaces", "formula": "Al4Hf36W12H8O82Se24", "method": "A stack is periodic, with one perfect trigonal prismatic sheet of 12 formula units between the two faces of a film of the insulator. The film was melted and quenched alone by the learned potential PET-MAD, with every mass set to 25 u, and four hydrogens on each face, which extra anions balance (two H₂O in an oxide). Restraints kept it within 21 Å, the anions apart, and each hydrogen on an anion near its face. That potential, with D3's dispersion, laid the sheet on the film and set the stack's height. Then r²SCAN+rVV10 relaxed its atoms for up to about eight steps at Γ, and r²SCAN at one other k-point lined up the sheet and the film's middle by the potentials at their atoms. The insulator's edges are medians over 6 cells of the glass alone, which PET-MAD quenched and r²SCAN relaxed. They are from PBE0 with 1/ε∞ of exact exchange, in one snapshot of PET-MAD's zero-point and 300 K vibrations. The sheet is cut from the 2H crystal, as r²SCAN+rVV10 relaxes that. Its edges are the free sheet's in HSE06, each moved as spin–orbit coupling moves r²SCAN's. The code is our DFT code, but for the crystal, the spin–orbit shifts and the glass's ε∞, which are VASP's.", "check_against_measurements": {"summary": "This method failed its check, against 20 barriers for holes by photoemission on MoS₂ and WS₂ of one or more layers. A change of insulator was 1.31 eV off (root mean square), where 0.5 was allowed and predicting no change gives 1.28. The values were 1.0 eV off, and the worst, one each of TiO₂ and ZnO, 2.5 eV. Three changes of channel on silica were 0.95 eV off, against 0.57. Six conduction edges by internal photoemission were from 0.4 eV too low to 1.4 eV too high. These figures are from before hydrogen was tethered to the anions in the melt. The channel's gap, which the barrier for electrons subtracts, is unchecked, as are the density, the permittivity and the bonds.", "properties": {}}, "caveats": ["The barriers rest on the dipoles of the film's faces, which the potential and the assumed amount of hydrogen set, and the standard errors leave that out. The potential feels no long-range field, and nothing keeps a film unpolarised. So a stack's barriers are for the film's middle, between faces whose own can differ by 2 eV. An insulator that is grown on a sheet may meet it quite differently, and its screening of the sheet's gap isn't included.", "A stack has a gap if r²SCAN gives it over 0.3 eV at its one k-point. The others are averaged in, and the mean is unsound if they are the majority.", "By our own rule, a cell is partly crystallised if its cations' strongest Bragg peak is over half a perfect crystal's. Glassy ones have 0.15 to 0.4 of it, and some lie between.", "The hybrid's gaps of these glasses can miss those of real films by about 2 eV either way. Silica's is 9.9 eV against a measured 8.9 (Afanas'ev and Stesmans, 2000).", "The quick quench leaves defects in some films, such as molecules of water, or silicon with under four anions."], "this_stack": {"electron_barrier_ev": 0.93, "hole_barrier_ev": 3.374, "r2scan_gap_at_one_k_point_ev": 2.307}, "mean_of_all_stacks": {"electron_barrier_ev": 1.352, "hole_barrier_ev": 2.952, "percent_with_a_gap": 100.0}, "partly_crystallised": false, "strongest_bragg_peak_of_the_cations": 0.281, "closest_pair_across_without_hydrogen": {"atoms": "Se–O", "angstrom": 3.16}, "hydrogens_on_no_anion": 0, "oxygens_with_two_or_more_hydrogens": 0, "quench_ps": 14.4, "structure_from_learned_potential": {"lattice_angstrom": [[11.424, 0.0, 0.0], [-5.712, 9.894, 0.0], [0.0, 0.0, 25.537]], "sites_fractional": [["W", 0.1453, 0.6601, 0.0761], ["Se", 0.8116, 0.3274, 0.0115], ["Se", 0.8125, 0.3269, 0.1417], ["W", 0.3116, 0.9936, 0.0757], ["Se", 0.9778, 0.6594, 0.011], ["Se", 0.9796, 0.6617, 0.1414], ["W", 0.1449, 0.1615, 0.0752], ["Se", 0.8102, 0.826, 0.0118], ["Se", 0.8125, 0.8277, 0.1413], ["W", 0.3119, 0.494, 0.0763], ["Se", 0.9775, 0.1606, 0.0106], ["Se", 0.9791, 0.1609, 0.1411], ["W", 0.4785, 0.8269, 0.0763], ["Se", 0.1455, 0.4938, 0.0109], ["Se", 0.1452, 0.4939, 0.1415], ["W", 0.4785, 0.3272, 0.0769], ["Se", 0.145, 0.9936, 0.0104], ["Se", 0.1434, 0.9945, 0.1392], ["W", 0.6444, 0.6597, 0.077], ["Se", 0.3136, 0.3284, 0.0109], ["Se", 0.3105, 0.3264, 0.1412], ["W", 0.8115, 0.9943, 0.0763], ["Se", 0.4793, 0.6603, 0.0112], ["Se", 0.4779, 0.6604, 0.1418], ["W", 0.6453, 0.1601, 0.0767], ["Se", 0.3122, 0.8267, 0.0109], ["Se", 0.3115, 0.8274, 0.1411], ["W", 0.8121, 0.4938, 0.0769], ["Se", 0.4794, 0.1612, 0.0114], ["Se", 0.4776, 0.1594, 0.1415], ["W", 0.978, 0.8266, 0.0757], ["Se", 0.645, 0.4933, 0.0125], ["Se", 0.6453, 0.4937, 0.1422], ["W", 0.9788, 0.3274, 0.0762], ["Se", 0.645, 0.9938, 0.0112], ["Se", 0.6449, 0.9935, 0.1417], ["O", 0.7136, 0.5035, 0.6562], ["Hf", 0.2537, 0.7443, 0.4014], ["Hf", 0.6233, 0.5645, 0.4953], ["O", 0.5253, 0.1417, 0.5042], ["O", 0.7283, 0.4132, 0.3132], ["Hf", 0.7616, 0.0737, 0.3812], ["O", 0.7312, 0.1604, 0.5791], ["O", 0.1984, 0.3581, 0.4415], ["O", 0.7638, 0.5417, 0.46], ["O", 0.6919, 0.2031, 0.357], ["Hf", 0.5005, 0.6896, 0.4004], ["O", 0.696, 0.5404, 0.8977], ["O", 0.6044, 0.6567, 0.6446], ["O", 0.7149, 0.1042, 0.4636], ["O", 0.6994, 0.3403, 0.8192], ["O", 0.3908, 0.7276, 0.4589], ["O", 0.0623, 0.2702, 0.7172], ["O", 0.4003, 0.7484, 0.7227], ["Hf", 0.8384, 0.0882, 0.6233], ["O", 0.6441, 0.6862, 0.3567], ["O", 0.9365, 0.2694, 0.3753], ["O", 0.3159, 0.8358, 0.5252], ["Hf", 0.8382, 0.8584, 0.3387], ["O", 0.8628, 0.9764, 0.406], ["Hf", 0.2444, 0.9998, 0.3178], ["O", 0.0106, 0.6386, 0.5395], ["Hf", 0.0606, 0.0269, 0.5617], ["O", 0.2274, 0.0006, 0.5311], ["O", 0.1531, 0.4389, 0.6282], ["Hf", 0.2319, 0.8539, 0.5921], ["O", 0.0594, 0.2077, 0.551], ["Hf", 0.2216, 0.3521, 0.52], ["Hf", 0.0208, 0.4667, 0.5795], ["O", 0.8333, 0.0092, 0.8207], ["O", 0.3956, 0.0296, 0.6016], ["O", 0.5773, 0.1066, 0.6812], ["Al", 0.9577, 0.355, 0.7161], ["O", 0.061, 0.6182, 0.6314], ["O", 0.8778, 0.2551, 0.7794], ["O", 0.0139, 0.0801, 0.6439], ["O", 0.5441, 0.3673, 0.3829], ["Hf", 0.5099, 0.9475, 0.4741], ["O", 0.4495, 0.3344, 0.8296], ["O", 0.476, 0.2096, 0.7437], ["O", 0.2542, 0.3407, 0.3481], ["O", 0.0453, 0.9869, 0.3173], ["Hf", 0.194, 0.9645, 0.4546], ["O", 0.8742, 0.4907, 0.391], ["Al", 0.5817, 0.2653, 0.3384], ["O", 0.817, 0.4289, 0.5828], ["O", 0.0124, 0.9457, 0.4862], ["Hf", 0.9646, 0.5694, 0.4627], ["O", 0.6505, 0.785, 0.7375], ["Hf", 0.6493, 0.2043, 0.7635], ["O", 0.24, 0.1351, 0.6125], ["O", 0.1133, 0.5524, 0.4221], ["Hf", 0.5291, 0.4675, 0.6126], ["O", 0.5456, 0.5075, 0.7502], ["O", 0.4958, 0.61, 0.5497], ["O", 0.7768, 0.6601, 0.787], ["O", 0.4312, 0.1433, 0.3135], ["O", 0.904, 0.7494, 0.676], ["Hf", 0.7326, 0.2428, 0.5132], ["O", 0.5446, 0.3956, 0.5385], ["Hf", 0.7204, 0.6549, 0.7084], ["O", 0.2355, 0.9787, 0.2416], ["O", 0.5594, 0.865, 0.5359], ["Hf", 0.3654, 0.6935, 0.5415], ["Hf", 0.1381, 0.4149, 0.3756], ["O", 0.3173, 0.4885, 0.7038], ["O", 0.3072, 0.4428, 0.8013], ["O", 0.788, 0.348, 0.714], ["Hf", 0.7414, 0.554, 0.3715], ["Hf", 0.0651, 0.9489, 0.6826], ["Hf", 0.7498, 0.8109, 0.8201], ["O", 0.4761, 0.5195, 0.44], ["O", 0.2299, 0.9267, 0.6777], ["O", 0.0785, 0.5223, 0.7277], ["Al", 0.8534, 0.3652, 0.3451], ["O", 0.2231, 0.826, 0.3388], ["Hf", 0.6437, 0.4735, 0.8274], ["Hf", 0.8924, 0.6401, 0.6063], ["O", 0.8533, 0.9564, 0.5685], ["Hf", 0.386, 0.1278, 0.6707], ["O", 0.5767, 0.899, 0.4035], ["Hf", 0.4513, 0.6239, 0.7635], ["O", 0.704, 0.7688, 0.4831], ["O", 0.3579, 0.9445, 0.4306], ["O", 0.9226, 0.391, 0.5001], ["O", 0.9606, 0.9415, 0.7463], ["O", 0.02, 0.4516, 0.3119], ["O", 0.7679, 0.978, 0.317], ["O", 0.1023, 0.7666, 0.4404], ["O", 0.3246, 0.6228, 0.3638], ["Hf", 0.2085, 0.296, 0.6571], ["O", 0.0432, 0.8577, 0.6001], ["O", 0.1908, 0.5132, 0.5309], ["Hf", 0.9317, 0.0966, 0.7567], ["O", 0.5938, 0.0124, 0.7744], ["Hf", 0.5817, 0.9252, 0.7071], ["O", 0.5525, 0.6905, 0.8312], ["O", 0.3072, 0.2369, 0.4902], ["Hf", 0.3427, 0.3083, 0.4077], ["O", 0.3189, 0.7342, 0.6144], ["O", 0.7465, 0.6531, 0.565], ["Al", 0.8604, 0.8603, 0.4514], ["Hf", 0.6666, 0.7908, 0.5752], ["Hf", 0.2269, 0.5982, 0.6792], ["O", 0.2424, 0.0987, 0.3953], ["O", 0.659, 0.9144, 0.6327], ["O", 0.8722, 0.7586, 0.4007], ["O", 0.7959, 0.0646, 0.7031], ["O", 0.5312, 0.2707, 0.6164], ["O", 0.3286, 0.3789, 0.5877], ["O", 0.9061, 0.2988, 0.6432], ["Hf", 0.7157, 0.3001, 0.6422], ["Hf", 0.3756, 0.3178, 0.759], ["O", 0.8341, 0.8096, 0.8879], ["O", 0.2189, 0.1483, 0.7173], ["Hf", 0.4063, 0.1836, 0.55], ["O", 0.8455, 0.6883, 0.3059], ["O", 0.4083, 0.3394, 0.6744], ["H", 0.0489, 0.5365, 0.2945], ["H", 0.0644, 0.0782, 0.3242], ["H", 0.3185, 0.0307, 0.2226], ["H", 0.8206, 0.6412, 0.273], ["H", 0.3339, 0.4389, 0.8369], ["H", 0.8817, 0.8911, 0.9081], ["H", 0.7524, 0.6363, 0.9057], ["H", 0.905, 0.3046, 0.8118]]}, "structure_after_r2scan": {"lattice_angstrom": [[11.424, 0.0, 0.0], [-5.712, 9.894, 0.0], [0.0, 0.0, 25.537]], "sites_fractional": [["W", 0.0555, 0.6704, 0.0739], ["Se", 0.7221, 0.3382, 0.0081], ["Se", 0.7218, 0.3372, 0.1392], ["W", 0.2214, 0.003, 0.0737], ["Se", 0.8884, 0.6706, 0.009], ["Se", 0.8883, 0.6705, 0.1392], ["W", 0.055, 0.1705, 0.0739], ["Se", 0.7214, 0.8371, 0.0085], ["Se", 0.7218, 0.8375, 0.1394], ["W", 0.2219, 0.5038, 0.0739], ["Se", 0.8883, 0.1707, 0.0085], ["Se", 0.8884, 0.1706, 0.1394], ["W", 0.3886, 0.8372, 0.0736], ["Se", 0.0553, 0.5039, 0.0085], ["Se", 0.0553, 0.5037, 0.1394], ["W", 0.3887, 0.3383, 0.0739], ["Se", 0.0551, 0.004, 0.0085], ["Se", 0.0556, 0.0041, 0.1394], ["W", 0.5552, 0.6702, 0.074], ["Se", 0.2219, 0.3373, 0.0085], ["Se", 0.2216, 0.337, 0.1394], ["W", 0.7217, 0.004, 0.0739], ["Se", 0.3887, 0.6701, 0.0084], ["Se", 0.3885, 0.6708, 0.1392], ["W", 0.5563, 0.1707, 0.0735], ["Se", 0.2215, 0.8367, 0.0082], ["Se", 0.2221, 0.8365, 0.139], ["W", 0.7208, 0.5035, 0.0738], ["Se", 0.3886, 0.1709, 0.0085], ["Se", 0.3896, 0.1712, 0.1382], ["W", 0.8885, 0.8378, 0.074], ["Se", 0.5547, 0.5039, 0.0083], ["Se", 0.5551, 0.504, 0.1397], ["W", 0.8884, 0.3374, 0.0739], ["Se", 0.5556, 0.0039, 0.0082], ["Se", 0.5551, 0.0038, 0.1392], ["O", 0.7393, 0.4986, 0.6574], ["Hf", 0.2788, 0.7454, 0.4007], ["Hf", 0.6488, 0.5604, 0.4955], ["O", 0.5508, 0.14, 0.5054], ["O", 0.755, 0.4112, 0.3135], ["Hf", 0.7858, 0.0723, 0.3831], ["O", 0.7597, 0.1584, 0.5789], ["O", 0.2235, 0.3563, 0.4423], ["O", 0.7909, 0.5399, 0.4606], ["O", 0.7162, 0.2023, 0.359], ["Hf", 0.5235, 0.6872, 0.4023], ["O", 0.7141, 0.531, 0.8993], ["O", 0.6305, 0.6526, 0.6457], ["O", 0.7407, 0.1054, 0.465], ["O", 0.7228, 0.3357, 0.8196], ["O", 0.4128, 0.7252, 0.4597], ["O", 0.0871, 0.2648, 0.7169], ["O", 0.4271, 0.7438, 0.7227], ["Hf", 0.8655, 0.085, 0.6236], ["O", 0.6685, 0.6843, 0.3601], ["O", 0.9611, 0.2677, 0.3786], ["O", 0.3468, 0.8369, 0.5265], ["Hf", 0.8609, 0.8583, 0.3391], ["O", 0.8843, 0.9728, 0.4078], ["Hf", 0.268, 0.0045, 0.3177], ["O", 0.0381, 0.637, 0.5404], ["Hf", 0.0863, 0.0228, 0.5624], ["O", 0.2533, 0.997, 0.5315], ["O", 0.1803, 0.4353, 0.6285], ["Hf", 0.2587, 0.8516, 0.5925], ["O", 0.0859, 0.2055, 0.5531], ["Hf", 0.247, 0.3487, 0.5208], ["Hf", 0.0465, 0.4622, 0.5803], ["O", 0.8559, 0.0025, 0.8209], ["O", 0.4224, 0.0275, 0.602], ["O", 0.6051, 0.1038, 0.6812], ["Al", 0.9842, 0.3506, 0.717], ["O", 0.0831, 0.6103, 0.6326], ["O", 0.9048, 0.2508, 0.7802], ["O", 0.0395, 0.0734, 0.6443], ["O", 0.5705, 0.3684, 0.3828], ["Hf", 0.5353, 0.9472, 0.4761], ["O", 0.4719, 0.3277, 0.8296], ["O", 0.503, 0.2074, 0.7433], ["O", 0.2817, 0.3417, 0.3489], ["O", 0.0679, 0.99, 0.3218], ["Hf", 0.2197, 0.9645, 0.4549], ["O", 0.9028, 0.4928, 0.3905], ["Al", 0.6067, 0.2642, 0.3386], ["O", 0.8419, 0.4248, 0.5831], ["O", 0.038, 0.9436, 0.4864], ["Hf", 0.9916, 0.5686, 0.463], ["O", 0.6773, 0.7806, 0.7379], ["Hf", 0.6745, 0.2014, 0.7639], ["O", 0.2662, 0.1326, 0.6125], ["O", 0.1392, 0.552, 0.4222], ["Hf", 0.5569, 0.4642, 0.6131], ["O", 0.5714, 0.5022, 0.7507], ["O", 0.5216, 0.6068, 0.5501], ["O", 0.802, 0.6542, 0.7881], ["O", 0.4557, 0.1441, 0.3134], ["O", 0.9291, 0.7452, 0.6763], ["Hf", 0.758, 0.244, 0.5142], ["O", 0.5702, 0.3912, 0.5385], ["Hf", 0.7469, 0.6503, 0.7099], ["O", 0.2379, 0.9961, 0.2425], ["O", 0.5864, 0.861, 0.5361], ["Hf", 0.3912, 0.6905, 0.5417], ["Hf", 0.1636, 0.4137, 0.3765], ["O", 0.3434, 0.4822, 0.7047], ["O", 0.3335, 0.4402, 0.802], ["O", 0.8152, 0.3441, 0.7147], ["Hf", 0.7686, 0.5536, 0.3696], ["Hf", 0.09, 0.9439, 0.6837], ["Hf", 0.7781, 0.8058, 0.8227], ["O", 0.4979, 0.5161, 0.4418], ["O", 0.2561, 0.9238, 0.6779], ["O", 0.1064, 0.5175, 0.7284], ["Al", 0.8784, 0.3624, 0.3463], ["O", 0.2518, 0.8322, 0.3389], ["Hf", 0.6656, 0.4678, 0.8288], ["Hf", 0.9183, 0.636, 0.6071], ["O", 0.8795, 0.9505, 0.5695], ["Hf", 0.4117, 0.1247, 0.6711], ["O", 0.6006, 0.8966, 0.4058], ["Hf", 0.4787, 0.6205, 0.7644], ["O", 0.7306, 0.7641, 0.4838], ["O", 0.383, 0.9427, 0.4324], ["O", 0.9489, 0.3901, 0.5008], ["O", 0.9862, 0.9364, 0.7474], ["O", 0.0423, 0.4398, 0.3119], ["O", 0.7893, 0.977, 0.3187], ["O", 0.1289, 0.7664, 0.4417], ["O", 0.3497, 0.6223, 0.3646], ["Hf", 0.235, 0.2928, 0.6572], ["O", 0.0696, 0.8547, 0.6008], ["O", 0.2166, 0.5096, 0.5318], ["Hf", 0.9574, 0.0921, 0.7578], ["O", 0.6203, 0.0093, 0.7744], ["Hf", 0.6093, 0.9213, 0.7078], ["O", 0.5804, 0.6839, 0.8316], ["O", 0.3307, 0.2324, 0.4909], ["Hf", 0.3687, 0.3084, 0.4082], ["O", 0.3412, 0.7283, 0.6143], ["O", 0.7691, 0.6451, 0.5662], ["Al", 0.886, 0.8559, 0.4514], ["Hf", 0.6923, 0.7871, 0.5762], ["Hf", 0.2537, 0.5934, 0.6799], ["O", 0.2708, 0.0994, 0.3955], ["O", 0.6854, 0.9117, 0.6328], ["O", 0.9, 0.7574, 0.4001], ["O", 0.8232, 0.0605, 0.7034], ["O", 0.5579, 0.268, 0.6167], ["O", 0.3558, 0.3754, 0.5879], ["O", 0.9324, 0.2949, 0.6437], ["Hf", 0.7414, 0.2957, 0.643], ["Hf", 0.3998, 0.3141, 0.7592], ["O", 0.8554, 0.8002, 0.8912], ["O", 0.2445, 0.1443, 0.7173], ["Hf", 0.4311, 0.1813, 0.551], ["O", 0.8619, 0.6891, 0.3035], ["O", 0.4345, 0.3352, 0.6745], ["H", 0.0724, 0.5122, 0.2869], ["H", 0.0876, 0.0822, 0.3275], ["H", 0.3078, 0.0583, 0.2193], ["H", 0.8413, 0.6474, 0.2695], ["H", 0.356, 0.435, 0.8381], ["H", 0.9094, 0.8732, 0.9147], ["H", 0.768, 0.6267, 0.9088], ["H", 0.9296, 0.2997, 0.8129]]}, "definitions": "The barrier for holes is the channel's valence edge less the insulator's, and that for electrons is the insulator's conduction edge less the channel's. By our own rule, the glass's valence edge passes over one filled level for every 20 anions, which in oxides usually puts it 0.2 to 0.7 eV under the highest, and with nitrogen can put it further. Its conduction edge passes over up to as many empty levels that are spread over fewer than ten atoms.", "run_times": ["r²SCAN and HSE06 on the channel in our DFT code, 2 runs (3 to 12 atoms): 24 to 45 s each on 16 vCPUs (AMD EPYC, Intel Xeon).", "melt, quench and vibrations of the glass with PET-MAD, 6 runs (103 atoms): 2,058 to 2,235 s each on 4 vCPUs (AMD EPYC).", "r²SCAN relaxation of the glass in our DFT code, 6 runs (103 atoms): 117 to 565 s each on 16 vCPUs (AMD EPYC, Intel Xeon).", "levels of the glass in our DFT code, once with HSE06 and twice with dielectric-dependent PBE0, 6 runs (103 atoms): 446 to 1,844 s each on 16 vCPUs (AMD EPYC, Intel Xeon).", "melt and quench of the film with PET-MAD, 16 runs (130 atoms): 1,021 to 3,167 s each on 4 vCPUs (AMD EPYC, Intel Xeon).", "relaxation of the sheet on the film with PET-MAD and D3, 16 runs (166 atoms): 396 to 770 s each on 4 vCPUs (AMD EPYC, Intel Xeon).", "r²SCAN+rVV10 relaxation of the stack in our DFT code, 16 runs (166 atoms): 118 to 363 s each on 16 vCPUs (AMD EPYC, Intel Xeon)."]}